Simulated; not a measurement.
{"formula": "FeSi", "space_group": "Pm-3m", "property": "surface energy and work function", "of": {"face": "(1 1 1)", "terminations": ["Si, with Fe at 0.79 Å beneath it as cut", "Fe, with Si at 0.79 Å beneath it as cut"]}, "method": {"name": "r²SCAN on a slab", "program": "dft", "known_error": "In our r²SCAN tests, work functions were 0.2 eV too low on average and up to 0.7 (37 faces of 16 crystals), and five elements' mean surface energies within 21% of measurement; compounds' are untested."}, "notes": ["The slab has no spin, so any moment that Fe would take up at the face is left out.", "The surface stress is rough: in our test on one face of a metal, it went from 0.8 to 1.9 N/m with the mesh and the thickness.", "The cut breaks 46.6 Fe–Si (2.36 Å) and 23.3 Fe–Fe (2.73 Å) bonds per nm², for the two new faces together.", "The slab's two sides differ, so its energy and stress are their means, and any pair of numbers is in the order of the terminations.", "The slab is bare and stoichiometric. A learned potential (PET-OMat) chose its cut and starting positions, from which r²SCAN relaxed it, with its middle held. A reconstruction may have been missed, and no other thickness was tried.", "The remaining notes are on the crystal's structure and ground state.", "r²SCAN puts the magnetic metals Cr, Fe and Co too low in energy beside many of their compounds, so one that has been made can seem unstable, most of all where that element is among its competing phases."], "values": {"mean_surface_energy_J_per_m2": 2.51, "work_function_eV": [5.12, 4.16], "mean_tensile_surface_stress_averaged_over_directions_N_per_m": 3.5, "outer_atoms_move_out_from_slab_middle_A": [{"Si": -0.03}, {"Fe": -0.13}]}, "structure": {"cell": {"a": 2.727}, "sites": [["Fe", "1a", 0, 0, 0], ["Si", "1b", 0.5, 0.5, 0.5]], "relaxed_in": "r²SCAN", "starting_structure": "a calculated one from the Materials Cloud three-dimensional crystals database, as copied in the data set Massive Atomic Diversity", "slab": {"atoms": 20, "thickness_A": 15.7, "surface_cell": {"a": 3.86, "b": 3.86, "gamma": 60.0}}}, "ground_state": {"method": "r²SCAN", "program": "dft", "energy_above_hull_meV_per_atom": 7, "magnetic_order": "none"}, "notes_on_the_results": {"notes": ["Another cut of this face gives 2.46 J/m².", "The remaining notes are on the crystal's structure and ground state.", "The crystal lies 7 meV per atom above another structure of this formula, one from the Materials Project in space group P2_13."]}, "run_times": {"this_property": ["The learned potential PET-OMat, first guess at the structure, which DFT may not use (2 atoms): 5 s on 4 vCPUs (AMD EPYC).", "The learned potential PET-OMat, screening and relaxations of candidate slabs, 3 runs (at most 112 atoms): from 19 s (1 face) to 54 s (7 faces) on 16 vCPUs (Intel Xeon), summing to 1.8 min.", "r²SCAN relaxation in a fixed cell, 4 runs (cell with vacuum): from 14 s (16 atoms, 140 k-points, 4 steps) to 43 s (40 atoms, 60 k-points, 6 steps) on 16 vCPUs (AMD EPYC), summing to 87 s.", "r²SCAN single point, 4 runs (cell with vacuum): from 13 s (24 atoms, 225 k-points) to 45 s (40 atoms, 135 k-points) on 16 vCPUs (AMD EPYC), summing to 89 s.", "r²SCAN single point, 4 runs: from 7 s (4 atoms, 5,400 k-points) to 51 s (4 atoms, 5,670 k-points) on 4 vCPUs (AMD EPYC), summing to 96 s.", "Together these used 83 vCPU-minutes.", "These runs were for 4 cuts of its faces together."]}}